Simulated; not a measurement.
{"formula": "Y2Mn2O7", "space_group": "Fd-3m", "property": "barrier to an ion's migration", "of": {"ion": "Y", "charge": 3, "mechanism": "vacancy", "path": "the easiest"}, "method": {"name": "r²SCAN+U (U = 1.7 eV on Mn) in a supercell, on paths from nudged elastic bands in the learned potential PET-OMat", "program": "The DFT code, with UPET 0.3.1 and ASE 3.30 for the paths", "known_error": ""}, "notes": ["The barrier is the least energy, above the lowest form of one isolated vacancy, at which the hops that were found join into an endless path. The energy to make the vacancy, its binding to other defects, and zero-point motion are left out.", "The supercell has 88 atoms and repeats every 9.9 Å, with the crystal's lattice held. The vacancy is made by removing Y³⁺, against a uniform background charge, so no polaron goes with it. A real vacancy may take a lower charge than that.", "The potential's own figures and the size corrections come from structures that the learned potential PET-OMat relaxed and DFT didn't. The potential was trained on PBE, and has no notion of charge.", "Each energy has its own size correction, for the strain between the defect and its periodic copies, which the potential finds in a cell of 176 atoms. By a sum over point charges, the charge's interaction with its copies makes the barrier too high by about 0.8 eV divided by the static permittivity, which wasn't calculated.", "The search follows a limited number of forms and hops, and can miss a lower path.", "Fixed settings of the search for hops, unless a run says otherwise: BFGS relaxes the defect's forms to 0.015 eV/Å or for 150 steps, whichever comes first. Each hop is first relaxed halfway along, in up to 5 of the roomiest ways past the atoms in between. Only hops that may bear on a barrier, and a few more, get a band, by one of those ways. Another way gets one only if its middle lies below that band's top, so a lower way can be missed. A band starts with 5 to 9 images between its ends, and has springs of 1 eV/Å² and the improved tangent. FIRE moves it to 0.3 eV/Å or for 25 steps, and then, with its top image climbing and looser limits for the others, to 0.04 eV/Å or for 80 steps. A band that passes a resting place is split there. A top image that hasn't settled is then moved on its own, by BFGS. A hop is given up if its ends relax to other places, if over 0.12 eV/Å is left on its top image, or if an atom jumps over 2.2 Å between images. In a larger cell BFGS relaxes each form and saddle to 0.01 eV/Å or for 110 steps, with a saddle kept from moving along its unstable mode, or along its band if none is found. It counts as lost there if its fastest atom's distance to one of its 4 nearest neighbours changes by over 0.3 Å. Any band still running 120 minutes into the search is stopped, and so is any relaxation at 180 minutes.", "Fixed settings of the denser bands in PET-OMat: up to 12 hops that still have no saddle, and may decide the easiest path or the barrier that was asked for, get such bands from two starts, and keep the lower. Those have 7 to 35 images between their ends, whatever number the run has set, and springs of 5 eV/Å². FIRE moves them whole for up to 250 steps, and only then do their top images climb, by BFGS. They are given up 220 minutes into the search, and in this potential the search's other two limits on time are 180 minutes longer than usual.", "Fixed settings of DFT's correction of a hop: it takes up to 10 quasi-Newton steps, which start from the potential's force constants and move no atom over 0.2 Å. They end once the next is predicted to change the energy by under 0.02 eV, or 0.06 after the last that is allowed, and that change is added. A saddle whose first forces reach 0.15 eV/Å (rms) is also tested by a step off it, if any step is left.", "The remaining notes are on the crystal's structure and ground state.", "In our tests on oxides, the gap in r²SCAN with a U missed measured ones by 0.5 eV on average, and was about as often too wide as too narrow.", "r²SCAN+U can choose the wrong magnetic order, or give one to a crystal that really has none."], "caution": "Some of these results are doubtful; see the notes after them.", "values": {"barrier_eV": 3.01, "path_crosses_the_crystal": "in all three directions", "hops_calculated_in_DFT": [{"between": "two Y sites", "length_Å": 3.51, "direction": "along ⟨110⟩", "saddle_above_the_lowest_form_eV": 3.01}], "neighbours_of_the_moving_ion": {"at_the_limiting_saddle": "4 O at 2.00 to 2.23 Å, 2 more O at 2.57 to 2.64 Å and 3 Mn at 2.69 to 3.13 Å", "nearest_other_atom_there": "O at 2.77 Å", "nearest_O_there_had_they_not_moved": "1.77 to 2.11 Å", "nearest_O_when_it_is_on_its_lattice_site": "8 at 2.15 to 2.44 Å"}, "size_correction_in_the_barrier_eV": -0.06, "by_the_learned_potential_alone": {"barrier_eV": 3.1, "energies_along_the_limiting_hop_without_size_correction_eV": [0.0, 0.26, 1.44, 2.95, 3.16, 2.82, 1.24, 0.24, 0.0], "limiting_hop_bows_by_Å": 1.0}}, "structure": {"origin_choice": 2, "cell": {"a": 9.915}, "sites": [["Y", "16c", 0, 0, 0], ["Mn", "16d", 0.5, 0.5, 0.5], ["O", "8a", 0.125, 0.125, 0.125], ["O", "48f", 0.4218, 0.125, 0.125]], "relaxed_in": "r²SCAN+U (U = 1.7 eV on Mn)", "starting_structure": "a measured one from the Crystallography Open Database"}, "ground_state": {"method": "r²SCAN+U", "program": "dft", "energy_above_hull_meV_per_atom": 0, "magnetic_order": "ferromagnetic"}, "notes_on_the_results": {"notes": ["The supercell's net moment is 48.0 μB with the vacancy at rest, and 48.0 at the saddle. Each was started from one pattern of spins, and other states of the spins or orbitals, which weren't searched, could shift the barrier.", "On the potential's vacancy and saddle, r²SCAN+U found forces of 0.21 eV/Å (rms). Relaxing them in r²SCAN+U moved atoms by up to 0.10 Å. That took 1 step for the vacancy and 3 steps for the saddle.", "The potential's own barrier is rough, as any over 3 eV is, since a potential learns few cells that are so squeezed. To the potential this lattice is squeezed, with a mean pressure of 6.1 GPa, which can shift its own values. PET-OMat learned the oxides and fluorides of Mn with a Hubbard U. PET-OMat takes no spins as input, and learned mostly from parallel ones.", "In the supercell the potential has 3.16 eV for the saddle that limits its own easiest path, and on the same structures, with no atom moved, a second potential, MACE-MPA-0, has 3.35 eV."]}, "run_times": {"this_property": ["The learned potential PET-OMat, relaxations and nudged elastic bands for a vacancy's hops, then single points of the smaller cell in MACE-MPA-0 (87 atoms, at least 1 path, minima and saddles relaxed again with 175 atoms): 3.3 min on 16 vCPUs (AMD EPYC).", "The learned potential PET-OMat, finite-difference Hessian to precondition DFT's steps, 2 runs (87 atoms): 1.7 to 1.8 min each on 4 vCPUs (AMD EPYC).", "r²SCAN+U single point, 6 runs (87 atoms, 1 k-point, spin-polarised, charged cell): 36 to 84 s each on 4 vCPUs, summing to 6.7 min.", "Together these used 94 vCPU-minutes."]}}